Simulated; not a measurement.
{"formula": "CuInSe2", "space_group": "I-42d", "property": "core-level shift in X-ray photoemission", "of": {"line": "In 3d", "reference": "indium, in space group 139"}, "method": {"name": "r²SCAN without spin–orbit coupling, with a core electron taken out of one atom in a supercell of 64 atoms, and the valence electrons relaxed (ΔSCF). Our own script subtracts the reference crystal's result", "program": "VASP 6.6.1", "known_error": "In our tests on 43 lines of metals it missed the measured shifts by 0.3 eV on average, and Pd's and Pt's in intermetallics were about 0.6 too high."}, "notes": ["A positive shift is a higher binding energy than the reference's. The initial-state part is from the level's depth in the ground state, and the screening part is positive where the hole is screened less well than in the reference. Satellites, vibrations and surfaces are left out.", "The level's depth is from the crystal's own cell, and the screening part from two runs of the supercell with the same settings, with the hole and without. There the hole's atom is a species of its own, and the others may have softer PAW files.", "The reference was calculated at its measured structure.", "The remaining notes are on the crystal's structure and ground state.", "r²SCAN puts Cu's and Ag's filled d levels too high, so such a compound's gap is typically 0.6 to 1.1 eV too narrow, and can close."], "caution": "Some of these results are doubtful; see the notes after them.", "values": {"binding_energy_from_the_fermi_level_eV": 444.64, "binding_energy_shift_eV": 0.74, "initial_state_part_eV": 0.32, "screening_part_eV": 0.42, "counted_from": "the Fermi level", "reference_counted_from": "the Fermi level"}, "structure": {"cell": {"a": 5.803, "c": 11.67}, "sites": [["Cu", "4a", 0, 0, 0], ["In", "4b", 0, 0, 0.5], ["Se", "8d", 0.2205, 0.25, 0.125]], "relaxed_in": "r²SCAN", "starting_structure": "a measured one from the Crystallography Open Database"}, "ground_state": {"method": "r²SCAN", "program": "our DFT code", "energy_above_hull_meV_per_atom": 0, "magnetic_order": "none"}, "notes_on_the_results": {"notes": ["The crystal has too few states at the Fermi level to take the hole's electron, so the supercell is left charged, with no correction for that. The energies may be too low by 0.1 to 0.3 eV."]}, "run_times": {"this_property": ["VASP, r²SCAN ground state with its core levels, 2 runs: 42 s (1 atom, 20×20×20 k-mesh) and 63 s (8 atoms, 432 k-points) on 16 vCPUs.", "VASP, r²SCAN ΔSCF core-level binding energy from a ground state and a core-hole run, 3 runs: from 4.8 min (27 atoms, 75 k-points) to 18 min (64 atoms, 16 k-points) on 16 vCPUs (AMD EPYC), summing to 40 min.", "Together these used 11 vCPU-hours.", "Its runs, timed or not, include those on its reference."]}}